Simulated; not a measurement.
{"formula": "ErMn2", "space_group": "P6_3/mmc", "property": "surface energy and work function", "of": {"face": "(1 0 -1 0)", "termination": "Er2Mn, with Mn at 0.76 Å beneath it as cut"}, "method": {"name": "r²SCAN on a slab", "program": "our DFT code", "known_error": "In our r²SCAN tests on four faces of Fe and Ni, work functions were 0.25 to 1.0 eV too low, and Fe's mean surface energy matched measurement; other magnets' are untested."}, "notes": ["The slab was started in the crystal's magnetic order, and no other was tried at the face.", "The surface stress is rough: in our test on one face of a metal, it went from 0.8 to 1.9 N/m with the mesh and the thickness.", "The moments are sizes, for each element's outermost atoms, however deep those lie. Each is within a sphere whose radius is about 0.4 of its atom's shortest bond, so a change in that bond at the face changes the value by that alone.", "The cut breaks 32.4 Er–Mn (3.17 to 3.24 Å), 8.1 Er–Er (3.35 Å) and 8.1 Mn–Mn (2.65 to 2.79 Å) bonds per nm², for the two new faces together.", "The slab is bare and stoichiometric. A learned potential (PET-OMat) chose its cut and starting positions, from which r²SCAN relaxed it. A reconstruction may have been missed, and no other thickness was tried.", "The remaining notes are on the crystal's structure and ground state.", "A real form can lie above another if it is made at high pressure or temperature. DFT can also misrank two forms, as r²SCAN puts rutile above anatase, and hcp Co above bcc.", "Er is calculated as trivalent, with its 4f electrons held in the core, so their moment and levels are left out. Its PAW file is pslibrary's, regenerated with an added f projector that was set by agreement with VASP.", "r²SCAN can give a metal moments that are too large, or that the real one lacks, and can choose the wrong order.", "r²SCAN's large moments on Mn made several metals' volumes over 5% too large in our tests."], "caution": "The crystal's structure or ground state is in some doubt; see the notes after the results.", "values": {"surface_energy_J_per_m2": 1.35, "work_function_eV": 3.47, "tensile_surface_stress_averaged_over_directions_N_per_m": 1.4, "outer_atoms_move_out_from_slab_middle_A": {"Mn": -0.07, "Er": -0.01}, "moment_within_spheres_of_topmost_atoms_μB": {"Mn": 4.05}, "their_moment_within_spheres_in_the_crystal_μB": {"Mn": 3.81}}, "structure": {"cell": {"a": 5.479, "c": 8.979}, "sites": [["Er", "4f", "1/3", "2/3", 0.0622], ["Mn", "2a", 0, 0, 0], ["Mn", "6h", 0.8322, 0.6644, 0.25]], "relaxed_in": "r²SCAN", "starting_structure": "a measured one from the Crystallography Open Database", "slab": {"atoms": 48, "thickness_A": 18.9, "surface_cell": {"a": 5.51, "b": 8.98, "gamma": 90.0}}}, "ground_state": {"method": "r²SCAN", "program": "our DFT code", "energy_above_hull_meV_per_atom": 11, "magnetic_order_without_4f_moments": "antiferromagnetic"}, "notes_on_the_results": {"notes": ["The remaining notes are on the crystal's structure and ground state.", "Its volume ends 12% larger than in the measured structure from which it began, which is beyond the usual error.", "The crystal lies 11 meV per atom above another structure of this formula, one from the Materials Project in space group Fd-3m.", "A non-collinear magnetic order, of which none was calculated, is likely to be lower.", "In its magnetic order, a distortion strains the crystal by up to 0.5% and shifts atoms by up to 0.10 Å, which is averaged out in the structure that is given."]}, "run_times": {"this_property": ["The learned potential PET-OMat, first guess at the structure, which DFT may not use (24 atoms): 9 s on 4 vCPUs (Intel Xeon).", "The learned potential PET-OMat, screening and relaxations of candidate slabs, 3 runs (at most 96 atoms): from 61 s (1 face) to 2.3 min (8 faces) on 16 vCPUs (Intel Xeon), summing to 5.0 min.", "Our DFT code, r²SCAN relaxation in a fixed cell, 3 runs (spin-polarised, cell with vacuum, 7 steps): from 5.1 min (48 atoms, 35 k-points) to 10 min (48 atoms, 28 k-points) on 16 vCPUs (AMD EPYC), summing to 23 min.", "Our DFT code, r²SCAN relaxation in a fixed cell (72 atoms, 16 k-points, spin-polarised, cell with vacuum, 7 steps): 27 min on 32 vCPUs (Intel Xeon).", "Our DFT code, r²SCAN single point, 7 runs (spin-polarised): from 94 s (24 atoms, 480 k-points) to 30 min (48 atoms, 60 k-points, cell with vacuum) on 16 vCPUs, summing to 93 min.", "Together these used 47 vCPU-hours.", "These runs were for 4 cuts of its faces together."]}}